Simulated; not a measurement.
{"formula": "K2Na4Be2O5", "space_group": "P4_2/mnm", "property": "point defect", "of": {"defect": "interstitial Be"}, "method": {"name": "r²SCAN supercell at one k-point, searched from several starting structures in PBEsol, corrected for its size, and set against HSE06's band edges", "program": "VASP 6.6.1, with our DFT code for the band edges and the permittivity, and pydefect 0.10.1 for the correction"}, "notes": ["Charges from +2 to 0 were calculated, in a supercell of 104 atoms whose images lie 11.8 Å apart. There, at one mean-value k-point, away from Γ, VASP relaxed eight defect structures with PBEsol, and then, with r²SCAN, the best at each charge that the defect held. A relaxation stops, often at its first step in the second functional, once it is predicted to gain under 4 meV more in the first or 8 meV in the second, and that gain is counted. One that runs out of steps may have up to 50 meV left. The size correction (after Kumagai and Oba) uses a static permittivity of 6.4 to 7.3 by axis.", "The remaining notes are on the crystal's structure and ground state.", "The gap in r²SCAN is typically 20 to 30% too narrow, by our tests."], "caution": "Some of these results are doubtful; see the notes after them.", "structure": {"cell": {"a": 5.923, "c": 9.948}, "sites": [["K", "4f", 0.32, 0.32, 0], ["Na", "4d", 0, 0.5, 0.25], ["Na", "4e", 0, 0, 0.2256], ["Be", "4g", 0.1873, 0.8127, 0], ["O", "2a", 0, 0, 0], ["O", "8j", 0.2257, 0.2257, 0.3619]], "relaxed_in": "r²SCAN", "starting_structure": "a calculated one from the Materials Project"}, "values": {"host_band_gap_eV": 4.14, "stable_charges": [2, 1, 0], "further_charges_may_be_stable": true, "transition_levels": [{"charges": "+2/+1", "above_valence_band_eV": 2.92, "below_conduction_band_eV": 1.23}, {"charges": "+1/0", "above_valence_band_eV": 3.89, "below_conduction_band_eV": 0.26}], "formation_energy_with_fermi_level_at_valence_band_top_eV": {"+2": -1.81, "+1": 1.11, "0": 4.99}, "formation_energy_with_fermi_level_in_mid_gap_eV": 2.33, "growth_for_these_energies": {"favours_the_defect": "most", "chemical_potentials_from_elements_at_0_K_eV": {"Be": -1.68}, "in_equilibrium_with": ["elemental K", "solid Na₂BeO₂ from the Materials Project", "solid KNa₅Be₈O₁₁ (structure by analogy)"]}, "opposite_growth": {"chemical_potentials_from_elements_at_0_K_eV": {"Be": -5.55}, "in_equilibrium_with": ["O₂ gas at 1000 K and 1 bar", "solid K₂O₂ from the Materials Project", "solid Na₂O from the Materials Project"], "adds_to_formation_energy_eV": 3.88}, "unpaired_electrons": {"+2": 0, "+1": 1, "0": 0}, "capture_of_a_carrier": {"charge_before": 1, "captures": "hole", "zero_phonon_line_eV": 2.92, "relaxation_energy_eV": 1.54, "mean_phonon_energy_meV": 73, "huang_rhys_factor": null, "classical_barrier_to_nonradiative_capture_eV": 0.31, "emission_peak_if_radiative_eV": 1.38, "emission_width_at_300_K_eV": 0.84}}, "ground_state": {"method": "r²SCAN", "program": "our DFT code", "energy_above_hull_meV_per_atom": 0, "magnetic_order": "none"}, "notes_on_the_results": {"notes": ["Aligned by the mean electrostatic potential, HSE06's valence-band top lies 0.80 eV below r²SCAN's, and its conduction-band bottom 0.18 eV above r²SCAN's, whose gap is 3.17 eV with the supercell's settings. Unless it is said below, a deep level stays put while those edges move, so its depth changes by that edge's shift.", "At a charge of +2, it has 2 O at 1.44 Å, and one Na atom has moved 1.3 Å away from it. At a charge of +1, with one unpaired electron and 31% of the atoms' spin on one Be, it has 2 O at 1.51 Å. At a charge of 0, it has 2 O at 1.54 Å.", "From its element at 0 K, whatever else that would form, it costs 1.67 eV less.", "At a charge of +1 the defect can capture a hole from the valence-band top, which frees 2.92 eV. The atoms then move, by 6.2 amu^½ Å in mass-weighted distance, and give 1.54 eV to phonons, so the emission peaks at 1.38 eV. Of that relaxation, 0.41 eV is the correction for the cell's size, mostly for the ions' polarisation beyond it. The motion and its forces are only those within the cell. By the forces that set off that motion, the phonons' mean energy is 73 meV, and so the Huang–Rhys factor is 21. That makes the band 0.79 eV wide at half its height in the cold, and 0.84 eV at 300 K. The two states' parabolas cross 0.31 eV up, which is the classical barrier to capture without light. Any error in HSE06's gap passes into these energies. Stiff modes rule the phonons' mean energy, and far softer ones the atoms' motion, so that Huang–Rhys factor can't be trusted. The hole is taken from its band's edge, though by this method it first traps itself in this crystal, by 0.70 eV, which would lower the zero-phonon line by as much. In our tests in GaN, this method's emission peaks were 0.15 to 0.9 eV too low.", "No run was made at a negative charge, since the search stops where PBEsol shows no level of the defect's own for more electrons, so such a state isn't ruled out.", "O₂ is taken as no richer than at 1000 K and 1 bar, and all else is at 0 K. With the Fermi level less than 0.91 eV above the valence-band top its energy is below zero, so it would form until it had pushed the Fermi level back.", "Each charge's spin was chosen at a k-point that splits degenerate levels, and in PBEsol unless another came close there, so a higher one may be the true one. Only its likeliest places were calculated, so a lower one may have been missed. Only the nearest neighbours are listed, so longer bonds may be left out. HSE06 often makes so wide a gap too narrow, by a few tenths of an eV or, in the widest, by over 2 eV, so levels may lie further from one edge or both than is given, and one just inside the true gap may be missed. The edges' error also passes into the formation energies of charged states, and of those with a shallow or localised carrier."], "on_the_method": {"known_error": "This sort of defect wasn't checked systematically, but donors' levels deeper than 0.1 eV were 0.4 eV from measured ones on average, and anion vacancies' 0.6 eV; formation energies were 0.5 eV off for Schottky and Frenkel pairs, nearly all in halides, and a like calculation of neutral oxygen vacancies was 0.8 eV off."}}, "run_times": {"this_property": ["Our DFT code, r²SCAN single point (26 atoms, 36 k-points): 16 s on 4 vCPUs (Intel Xeon).", "Our DFT code, HSE06 single point with band energies (26 atoms, 18 k-points, bands at 1 k-point): 33 s on 16 vCPUs (AMD EPYC).", "Our DFT code, r²SCAN single point with band energies (26 atoms, 75 k-points, bands at 4 k-points): 12 s on 4 vCPUs (Intel Xeon).", "Our DFT code, r²SCAN DFPT Γ-point phonons, permittivity and Born charges with their ground state (26 atoms, 36 k-points, further k-points of its own for the field's response): 37 s on 16 vCPUs (AMD EPYC).", "pydefect, finite-size charge corrections, 10 runs: 2 to 3 s each on 4 vCPUs (AMD EPYC), summing to 25 s.", "Its runs, timed or not, include those on the perfect crystal, and any on an element, but not those behind its hull of competing phases."]}}